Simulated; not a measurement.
{"step": "RuH(PF3)4* → RuH(PF3)3* + PF3*", "face": "RuAl(100)", "about": "Part of a network of reactions for the thermal atomic layer deposition of RuAl on itself. The slab was cut from the crystal at rev-vdW-DF2's lattice (a = 2.993 Å), and is 8.8 Å thick, with its lowest 57% of atoms held and Al outermost. In rev-vdW-DF2 it had the lowest surface energy of 8 endings of 5 low-index faces that aren't polar, each in its smallest cell, at chemical potentials midway between those of the film's equilibria with its two neighbouring solids. In rev-vdW-DF2's tests of this slab with Cl, CO and an adatom, a finer k-mesh than the energies' moved an energy of adsorption by up to 0.02 eV (0.9%), a wider cell (where the site was the same) by 0.02 eV (0.9%), and more held layers by 0.02 eV (1.2%), where the percentages are of those energies' mean size.", "method": "Plane-wave PAW DFT in our DFT code. rev-vdW-DF2 made the structures and vibrations, from starts that learned potentials proposed, and r²SCAN+rVV10, optB88-vdW and RPBE are single points on those structures. optB88-vdW is close kin to rev-vdW-DF2, so their agreement shows little, and RPBE has no dispersion, so it binds large fragments too weakly. A star marks what is adsorbed. Each fragment is alone in its cell on a clean face, where a film that grows is crowded and rough. Energies are electronic, with no zero-point energy unless they say so. The slab is Al72Ru54, with its lowest 72 atoms held, in a cell of 1.61 nm² by 27.5 Å, with a dipole correction. Its k-mesh is 2×2 shifted for structures and 3×3 for energies, which are extrapolated from a Gaussian smearing of 0.2 eV. Each energy had a search for lower electronic states. rev-vdW-DF2's also tested for a magnet, and the other methods have spin only where it found one. Wavenumbers are with the slab held still, so by the reduced mass the stretch of a bond to one of its atoms is too low, by up to about half where that atom is much the lighter. Reactants and products are each at their lowest found, and apart, from runs that aren't among those timed here. Atoms count as bonded within 1.22 times the sum of their covalent radii plus 0.1 Å, and hollows of different stacking aren't told apart.", "search": "The learned potential PET-MAD began 36 scans and 80 guesses with the bonds half made, and refined the lowest, which it also tried at 24 other places. Another learned potential climbed from 32 copies of the lowest tops. DFT tried 3 of the lowest paths, and a lower one may exist. Moves between sites and conformers are taken to be faster than the step. One calculator jumped between all these structures, which is the likely cause of any warning on its trajectory's energy.", "known_errors": ["Against 15 barriers of small molecules on Ru, Rh, Ir and NiAl, derived from measurements (three are those of functionals that match molecular beams, one of them RPBE), the mean absolute error was 0.41 eV (46% of the mean size) in rev-vdW-DF2, 0.50 (55%) in r²SCAN+rVV10, 0.35 (39%) in optB88-vdW and 0.16 (18%) in RPBE. On average rev-vdW-DF2 put the 7 from the gas 0.56 eV (77%) too low, the 5 splittings on the surface 0.29 eV (31%) too low and the 3 recombinations 0.28 eV (22%) too high. In rev-vdW-DF2, 29 differences between them of over 0.2 eV (0.87 on average) were 58% off, and 86% had the right sign. So rev-vdW-DF2 missed our pass mark (0.2 eV and 25%, with differences under 50% off and 85% right in sign). RPBE met it. Trends between faces are barely tested. No measured case had a halogen, a precursor or a large ligand, or was on Mo or a silicide.", "In all 26 whole reactions that were checked against tabulated enthalpies (of metal halides, carbonyls and RuO₄), all four methods put the way from the gaseous precursor to the film too far uphill, by a mean 1.6 to 1.9 eV a molecule (47% to 57% of the mean size). Their spread doesn't show this error, and how it's shared among the steps is unknown.", "A random 162 steps were searched again on PET-MAD alone, about three times as hard and from another seed. In rev-vdW-DF2 its top was over 0.1 eV lower (about 14% of a typical barrier) in 24, and that much higher in 11. Only 10 of the lower ones were converged saddles that lead to the products, and those were at most 0.5 eV lower.", "As a test of the program alone, VASP made r²SCAN+rVV10 single points on the same structures for 1099 steps of smaller fragments without spin. Its barriers differed from our DFT code's by a mean 0.004 eV (0.6% of their mean size), and by at most 0.03."], "outcome": "The top is a saddle that was converged on DFT's forces, with a negative curvature along its mode. DFT relaxations from its two sides gave the structures before and after it. Those could stop at 0.05 eV/Å, so either may be a shelf and no true minimum.", "top_above_the_reactants_eV": {"rev-vdW-DF2": 1.05, "r²SCAN+rVV10": 1.16, "optB88-vdW": 1.03, "RPBE": 1.26, "range": "0.23 eV, 20% of their mean size (0.13 eV without RPBE)"}, "rates": {"about": "By transition-state theory, at kT/h over the highest in free energy of the top and the two sides, with no tunnelling, diffusion or count of equivalent paths. Where two fragments meet, a constant is per site, and is to be multiplied by both coverages. The adsorbate's atoms vibrate harmonically on a rigid slab, with imaginary modes and those under 50 cm⁻¹ raised to that, which understates the entropy of what is loosely bound.", "°C": [200, 300, 400], "forward": {"rev-vdW-DF2_zero_point_change_to_the_top_eV": 0.0, "rev-vdW-DF2_prefactor_over_the_top_at_300_°C_per_s": "9.3e+12", "log10_rate_constant_per_s": {"rev-vdW-DF2": [1.8, 3.7, 5.1], "r²SCAN+rVV10": [0.6, 2.7, 4.3], "optB88-vdW": [1.9, 3.9, 5.2], "RPBE": [-0.5, 1.9, 3.5], "range": [2.4, 2.0, 1.7], "range_without_RPBE": [1.3, 1.2, 0.9]}}, "backward": {"rev-vdW-DF2_zero_point_change_to_the_top_eV": 0.01, "rev-vdW-DF2_prefactor_over_the_top_at_300_°C_per_s": "1.9e+13", "log10_rate_constant_per_s": {"rev-vdW-DF2": [-20.9, -15.0, -10.8], "r²SCAN+rVV10": [-19.5, -13.7, -9.7], "optB88-vdW": [-20.6, -14.7, -10.5], "RPBE": [-20.3, -14.4, -10.3], "range": [1.4, 1.3, 1.1], "range_without_RPBE": [1.4, 1.3, 1.1]}}}, "in_rev-vdW-DF2": {"apart": {"RuH(PF3)4*": "F to 1 Al (×2); H to 1 Al", "RuH(PF3)3*": "Ru to 4 Al; P to 1 Al; H to 1 Al", "PF3*": "P to 4 Al; F to 1 Al (×2)"}, "along_the_path": {"before": {"eV_against_the_top_on_the_structures_mesh": -1.0, "parting_Ru1–P15_Å": 2.19, "bonded": "F to 1 Al (×3); H to 1 Al"}, "top": {"eV_against_the_top_on_the_structures_mesh": 0.0, "parting_Ru1–P15_Å": 2.7, "bonded": "Ru to 2 Al; H to 1 Al"}, "after": {"eV_against_the_top_on_the_structures_mesh": -1.65, "parting_Ru1–P15_Å": 6.37, "bonded": "Ru to 4 Al; P to 1 Al; H to 1 Al"}}, "at_the_top": {"bonds_to_the_slab_Å": {"Ru1–Al(s)": [2.82, 3.13], "H18–Al(s)": [1.86]}, "own_bonds_Å": {"Ru1–P3": 2.23, "F2–P3": 1.6, "P3–F4": 1.61, "P3–F5": 1.58, "Ru1–P7": 2.23, "F6–P7": 1.6, "P7–F8": 1.6, "P7–F9": 1.58, "Ru1–P11": 2.2, "F10–P11": 1.59, "P11–F12": 1.59, "P11–F13": 1.59, "Ru1–P15": 2.7, "F14–P15": 1.59, "P15–F16": 1.6, "P15–F17": 1.59, "Ru1–H18": 1.76}, "bader_charge_e": -1.25, "bader_charges_e": {"Ru1": -0.21, "F2": -0.83, "P3": 2.26, "F4": -0.84, "F5": -0.79, "F6": -0.83, "P7": 2.26, "F8": -0.84, "F9": -0.79, "F10": -0.81, "P11": 2.31, "F12": -0.79, "F13": -0.81, "F14": -0.79, "P15": 2.34, "F16": -0.78, "F17": -0.79}, "work_function_eV": {"clean": 3.39, "with_it": 3.88}, "largest_move_of_a_slab_atom_Å": 0.25, "wavenumbers_cm-1": "168i 21 23 29 35 35 36 42 49 57 61 65 72 75 96 99 101 110 176 180 192 206 207 210 223 283 295 309 313 322 326 349 354 369 370 440 466 483 497 608 724 733 742 745 753 782 783 789 800 804 815 833 927 1447", "structure_Å": "Ru1 0.00 0.00 2.80; F2 1.24 -3.13 2.56; P3 1.51 -1.63 3.04; F4 3.02 -1.52 2.52; F5 1.90 -2.01 4.53; F6 -1.55 3.01 2.55; P7 -1.65 1.48 3.04; F8 -3.15 1.20 2.53; F9 -2.07 1.84 4.53; F10 1.29 3.00 3.29; P11 1.44 1.46 3.61; F12 1.58 1.61 5.18; F13 2.99 1.33 3.30; F14 -1.15 -2.89 4.41; P15 -1.33 -1.34 4.73; F16 -1.53 -1.49 6.31; F17 -2.88 -1.23 4.36; H18 -1.11 -1.13 2.02; Al(s) 0.84 0.83 0.24; Al(s) -1.18 -1.19 0.16"}}, "notes": ["Whatever has over nine atoms other than H is in a wider cell than the rest. Each energy is taken against its own cell's clean slab."], "run_times": ["a search for a fragment's poses with the learned potential PET-MAD (144 atoms): 1,488 s on 16 vCPUs (AMD EPYC).", "a search for a step's saddles with the learned potential PET-MAD (144 atoms): 5,339 s on 16 vCPUs (Intel Xeon).", "rev-vdW-DF2 search for a saddle and its ends in our DFT code, with the learned potential PET-MAD choosing the steps, 2 runs (144 atoms): 2,527 to 2,983 s each on 16 vCPUs (AMD EPYC).", "rev-vdW-DF2 relaxation of a slab in our DFT code (126 atoms): 84 s on 16 vCPUs (AMD EPYC).", "rev-vdW-DF2 single point on a slab in our DFT code, with a search for lower electronic states, 3 runs (126 to 144 atoms): 52 to 442 s each on 16 vCPUs (AMD EPYC, Intel Xeon).", "r²SCAN+rVV10 single point on a slab in our DFT code, with a search for lower electronic states, 2 runs (126 to 144 atoms): 299 to 325 s each on 16 vCPUs (AMD EPYC).", "optB88-vdW single point on a slab in our DFT code, with a search for lower electronic states, 2 runs (126 to 144 atoms): 83 to 91 s each on 16 vCPUs (AMD EPYC).", "RPBE single point on a slab in our DFT code, with a search for lower electronic states, 2 runs (126 to 144 atoms): 63 to 82 s each on 16 vCPUs (AMD EPYC).", "searches for saddles and their ends with a learned potential, and not DFT (144 atoms): 64 s on one shared H100.", "rev-vdW-DF2 force constants of an adsorbate by finite differences in our DFT code, 3 runs (144 atoms): 906 to 1,745 s each on 16 vCPUs (AMD EPYC, Intel Xeon)."]}